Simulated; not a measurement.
{"film": "amorphous InGaZnO₄ (cooled at 3 K/ps)", "defect": "one H in an oxygen vacancy", "method": "Plane-wave PAW DFT in VASP 6.6.1, with the potentials In_d, Ga_d_GW, Zn, O and H, at 450 eV, in a periodic amorphous cell of about 72 metal atoms, made self-consistent at the one k-point (¼, ¼, ¼). Each run begins with a rough one in PBEsol, which in a charged cell gives a BRMIX warning, as it starts from neutral atoms. Every run is a single point at a structure that r²SCAN relaxed in our DFT code, in a cell that a learned potential had quenched. A defect's structure is a minimum from a search about one site. It needn't be the lowest there, nor its charge the stable one. The cell has one defect for about 100 O, and a uniform background cancels any charge. Its O are matched to the perfect film's by the least movement, which also names any vacant site, and a distance from the defect is from the nearest of that site and its H. r²SCAN and LAK are meta-GGAs, and HSE06 is a screened hybrid. A quadrupole coupling, as NMR sees it, is C_Q = eQV_zz/h, where V_zz is the largest principal value in size of the electric field gradient at the nucleus, with the atoms at rest and no spin. η is that tensor's asymmetry, from 0 to 1, and near 1 the sign of C_Q means little. Q is 2.85783 for ²H, −25.58 for ¹⁷O, 772 for ¹¹⁵In, 107 for ⁷¹Ga and 122 for ⁶⁷Zn, in mb (Pyykkö, Mol. Phys. 116, 1328, 2018), the last good to 8%. The cores are frozen, so their polarisation is left out. The atoms described are any H, any hydroxyl's O, the nearest metal to any H on metal and, where electrons are trapped, the nearby metal or pair of metals whose spheres gain most s electrons in r²SCAN. Beside an H, those must also match the metals that hold the electrons in our DFT code. If that leaves no O or no metal, the most changed one is added, which is that within 4 Å whose 1s level the defect moves most, up or down. In, Ga and Zn count as bonded to O within 2.65, 2.35 and 2.5 Å, and to H within 2.45, 2.2 and 2.25, and H to O within 1.3.", "film's_making": "The film is modelled by 8 cubic, periodic and stoichiometric cells of 168 atoms, with no surface and no hydrogen of their own. A learned potential cooled each from a melt, at 3 K/ps from 1,900 to 700 K, at no pressure. r²SCAN relaxed the cells to zero pressure, though a cube keeps a shear stress of about 1 GPa, and aged them: it put a vacancy (neutral, and +2) or a proton at each O, or a hydride beside each metal atom, relaxed, undid that and relaxed again, and kept any form that was over 0.04 eV lower with no O–O or metal–metal bond. A wider search can still find lower ones. A sputtered or ALD film isn't made so, and its structure may differ.", "known_errors": "Against PySCF's r²SCAN with all electrons in 11 small molecules, the gradients at In, Ga and Zn were on average 10 to 12% too small with the usual potentials, and 2 to 4% with semicore ones, which free the next s and p shells. With either they were about 4% too small at O, and 3% too large at H. In four cells of amorphous InGaZnO₄, semicore potentials raised In's by 10%, Ga's by 9% and Zn's by 4%. No value here is corrected for that. In five defects' cells with the usual potentials, a cutoff of 600 eV or four k-points moved an element's in r²SCAN by under 1% on average. No larger cell was tried, and no second code has repeated a film.", "lab_check": "Against seven measured couplings of Zn, Ga and O in crystalline oxides and hydroxides, r²SCAN's median miss was 20%, which misses our bar of 15%, LAK's 20% and HSE06's 18%. r²SCAN's were 20 to 26% too small at three Ga, 43% at the one Zn, and up to 17% too large at three O. With semicore potentials, which we tried afterwards, its median miss was 18%. We found none at In or H, or in a film.", "series": "Quadrupole couplings: single H atoms in oxygen vacancies in amorphous InGaZnO₄ (cooled at 3 K/ps)", "cell": {"name": "cell 3, site 72", "atoms_with_no_defect": "In24 Ga24 Zn24 O96", "side_Å": 12.85, "film's_density_g/cm³": 5.88}, "charge": "−1", "hydrogen_is": "H on metal", "metals_about_the_vacant_site_in_the_perfect_film": "InGaZn2", "atoms_within_4_Å_of_the_defect_or_described_below,_by_their_numbers_in_this_cell,_xyz_in_Å": "the vacant site: -0.28 1.81 -0.49; H 167: 0.00 0.00 0.00; Ga 43: -0.27 3.46 -0.22; In 15: 0.27 0.80 1.56; Zn 51: 0.60 2.21 -2.12; O 118: -2.46 1.46 0.47; In 8: -0.15 -2.20 -1.04; O 149: -1.17 -0.71 -2.05; Zn 69: -2.28 0.44 -1.04; O 125: 0.04 -2.27 1.06; O 107: 0.15 3.05 1.88; O 142: 2.03 0.79 -1.83; O 99: 2.18 1.55 1.01; O 88: -1.50 0.25 2.62; O 97: -1.90 4.36 -0.23; Ga 31: 3.07 0.76 -0.32; O 136: 1.13 4.73 -0.24; O 143: -0.37 1.71 -3.77; O 154: 1.65 -0.26 2.94; O 77: -3.35 2.07 -2.09; In 3: -3.64 3.10 -0.10; In 13: -1.61 -2.25 2.45; O 121: 1.89 -3.02 -0.98; O 130: 3.55 -1.08 -0.10; In 17: -2.15 2.79 -3.62; O 123: 1.39 3.98 -3.10; Zn 71: 2.30 3.24 1.89; In 2: 1.97 -3.00 1.24; Ga 46: -3.11 1.26 2.22", "about_this_form": ["A wider search in r²SCAN has since found a lower form at this site and charge.", "In r²SCAN this form's highest filled level lies over the conduction edge or within 0.3 eV of it, so in a larger cell the band may take its electrons.", "Its H is bonded as at charge +1, and metals nearby trap the two further electrons. Except in Ga-rich films with no In, such forms nearly always lie over their site's form at +1 in HSE06, even with the Fermi level at the conduction edge."], "nuclei": [{"nucleus": "²H of atom 167", "is": "an H on metal", "neighbours_(and_how_many_O_each_metal_has)": "In at 1.77 Å (4 O), In at 2.44 Å (5 O); nearest O at 2.47 and 2.50 Å", "C_Q_MHz": {"r²SCAN": 0.057, "LAK": 0.06, "HSE06": 0.058}, "η": {"r²SCAN": 0.05, "LAK": 0.06, "HSE06": 0.06}}, {"nucleus": "¹⁷O of atom 125", "is": "the most changed O within 4 Å", "neighbours_(and_how_many_O_each_metal_has)": "In at 2.07 Å (5 O), In at 2.11 Å (5 O), In at 2.15 Å (6 O)", "from_the_defect_Å": 2.51, "in_the_perfect_film": "In at 2.16 Å (5 O), In at 2.18 Å (5 O), In at 2.34 Å (6 O), In at 2.40 Å (6 O)", "moved_from_there_Å": 0.67, "in_the_perfect_film_in_r²SCAN": {"C_Q_MHz": 1.31, "η": 0.4}, "C_Q_MHz": {"r²SCAN": 6.19, "LAK": 5.76, "HSE06": 6.46}, "η": {"r²SCAN": 0.18, "LAK": 0.18, "HSE06": 0.19}}, {"nucleus": "¹¹⁵In of atom 15", "is": "the nearest metal to an H on metal", "neighbours": "O at 2.13, 2.13, 2.22 and 2.28 Å; H at 1.77 Å; nearest metal Zn at 3.19 Å", "from_the_defect_Å": 1.77, "in_the_perfect_film": "O at 2.05, 2.07, 2.24, 2.29, 2.34 and 2.56 Å; nearest metal Ga at 3.21 Å", "moved_from_there_Å": 0.25, "in_the_perfect_film_in_r²SCAN": {"C_Q_MHz": -382, "η": 0.73}, "C_Q_MHz": {"r²SCAN": 313, "LAK": 310, "HSE06": 325}, "η": {"r²SCAN": 0.22, "LAK": 0.23, "HSE06": 0.2}}, {"nucleus": "⁷¹Ga of atom 43", "is": "a metal with a share of the trapped electrons", "neighbours": "O at 1.86, 1.88 and 2.18 Å; nearest metal Zn at 2.44 Å", "from_the_defect_Å": 1.67, "in_the_perfect_film": "O at 1.81, 1.84, 1.88 and 1.92 Å; nearest metal Zn at 3.07 Å", "moved_from_there_Å": 0.46, "s_electrons_gained_in_r²SCAN": 0.14, "in_the_perfect_film_in_r²SCAN": {"C_Q_MHz": 16.4, "η": 0.66}, "C_Q_MHz": {"r²SCAN": 32.2, "LAK": 33.3, "HSE06": 33.5}, "η": {"r²SCAN": 0.57, "LAK": 0.61, "HSE06": 0.59}}, {"nucleus": "⁶⁷Zn of atom 51", "is": "a metal with a share of the trapped electrons", "neighbours": "O at 1.97, 2.03 and 2.18 Å; nearest metal Ga at 2.44 Å", "from_the_defect_Å": 1.89, "in_the_perfect_film": "O at 1.94, 1.99, 2.02 and 2.06 Å; nearest metal Zn at 3.07 Å", "moved_from_there_Å": 0.23, "s_electrons_gained_in_r²SCAN": 0.09, "in_the_perfect_film_in_r²SCAN": {"C_Q_MHz": -15.0, "η": 0.46}, "C_Q_MHz": {"r²SCAN": -17.1, "LAK": -18.1, "HSE06": -18.3}, "η": {"r²SCAN": 0.95, "LAK": 0.92, "HSE06": 0.91}}], "other_atoms_within_4_Å": {"columns": "the atom (and its neighbours), its distance from the defect in Å, C_Q in MHz in the perfect film in r²SCAN, the same here in r²SCAN, LAK and HSE06, and η here in r²SCAN", "rows": ["O 118 (InGaZn, was InGaZn2) 2.41 2.83 -2.93 -2.82 -2.98 0.75", "In 8 (5 O and 1 H, was 5 O) 2.44 152 -212 -210 -226 0.30", "O 149 (InGaZn) 2.47 5.91 5.60 5.23 5.82 0.37", "Zn 69 (4 O, was 5 O) 2.49 -26.9 -36.3 -36.6 -38.1 0.59", "O 107 (InGa2Zn) 2.71 -3.21 -4.17 -3.93 -4.35 0.43", "O 142 (Ga2Zn) 2.84 3.91 4.71 4.32 4.92 0.30", "O 99 (InGaZn) 2.86 5.67 4.73 4.50 4.86 0.54", "O 88 (In2GaZn) 3.03 2.85 -2.09 -1.95 -2.21 0.75", "O 97 (InGaZn) 3.03 5.43 4.94 4.62 5.17 0.72", "Ga 31 (4 O) 3.18 13.3 13.8 13.8 14.4 0.29", "O 136 (Ga2Zn) 3.24 4.70 4.35 4.04 4.49 0.43", "O 143 (In2Zn) 3.28 5.79 5.54 5.17 5.78 0.62", "O 154 (InGa2) 3.38 4.16 4.30 3.91 4.58 0.18", "O 77 (In3Zn) 3.47 -1.74 2.23 1.97 2.49 0.85", "In 3 (6 O) 3.63 -200 -162 -159 -171 0.80", "In 13 (6 O) 3.69 198 -150 -149 -158 0.44", "O 121 (In2GaZn) 3.70 -2.85 -2.57 -2.40 -2.72 0.84", "O 130 (Ga3) 3.71 3.39 4.16 3.85 4.34 0.47", "In 17 (4 O, was 5 O) 3.78 175 191 189 200 0.17", "O 123 (InGaZn2) 3.78 2.36 2.41 2.36 2.52 0.80", "Zn 71 (4 O) 3.79 26.5 -29.4 -29.8 -30.8 0.93", "In 2 (5 O) 3.80 177 -229 -226 -243 0.76", "Ga 46 (5 O) 3.96 18.0 15.6 15.7 16.2 0.40"]}, "run_times": ["r²SCAN ground state, with core levels and field gradients, in VASP, 2 runs (168 atoms): 686 to 847 s each on 16 vCPUs (AMD EPYC, Intel Xeon).", "LAK ground state, with core levels and field gradients, in VASP (168 atoms): 830 s on 16 vCPUs (Intel Xeon).", "HSE06 ground state, with core levels and field gradients, in VASP (168 atoms): 2,606 s on 16 vCPUs (Intel Xeon)."]}